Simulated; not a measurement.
{"formula": "Ba7Ca3", "space_group": "Amm2", "property": "magnetic moments under pressure", "method": {"name": "r²SCAN, from cells of slightly less and more volume with the shape and atoms relaxed, at 0 K", "program": "dft", "known_error": "In our tests of r²SCAN on three strongly magnetic metals, the net moment's fall with pressure was within 12% of the measured one in two of them, but three times too small in YFe₂, and in 29 crystals whose d ln m/d ln V was 1 or more, another meta-GGA found no magnetic order in half, and typically differed by a factor of two in the rest."}, "caution": "Some of these results are doubtful; see the notes after them.", "structure": {"cell": {"a": 6.867, "b": 6.876, "c": 24.926}, "sites": [["Ba", "2a", 0, 0, 0], ["Ba", "2a", 0, 0, 0.1961], ["Ba", "2a", 0, 0, 0.392], ["Ba", "2a", 0, 0, 0.6049], ["Ba", "2b", 0.5, 0, 0.2884], ["Ba", "2b", 0.5, 0, 0.5039], ["Ba", "2b", 0.5, 0, 0.8896], ["Ca", "2a", 0, 0, 0.7886], ["Ca", "2b", 0.5, 0, 0.1044], ["Ca", "2b", 0.5, 0, 0.6968]], "relaxed_in": "r²SCAN", "starting_structure": "a calculated one from the Alexandria database"}, "values": {"log_moment_slope_with_log_volume": null, "hydrostatic_bulk_modulus_GPa": null}, "ground_state": {"method": "r²SCAN", "program": "dft", "energy_above_hull_meV_per_atom": 16, "magnetic_order": "ferromagnetic"}, "notes_on_the_results": {"notes": ["Those differ slightly, which adds to the error of any difference between the runs, and can by itself fail a check.", "Under pressure the cell has a strain that costs next to nothing, so no slope is given.", "A small strain leads to a lower energy, so the structure may be unstable, and these results are for it with its symmetry kept.", "The remaining notes are on the crystal's structure and ground state.", "DFT often gives a metal weak moments that the real one lacks, so this one's may not be real."]}, "run_times": {"this_property": ["r²SCAN relaxation in a fixed cell, 3 runs (10 atoms, 144 k-points, spin-polarised): from 1.8 min to 3.9 min (both of those: 3 steps) on 16 vCPUs, summing to 8.3 min.", "r²SCAN relaxation in a fixed cell, with its SCF unconverged (10 atoms, 144 k-points, spin-polarised): 7.0 min on 16 vCPUs (AMD EPYC).", "r²SCAN relaxation in a fixed cell (10 atoms, 144 k-points, spin-polarised, 13 steps): 89 min on 32 vCPUs (AMD EPYC).", "Together these used 52 vCPU-hours."]}}